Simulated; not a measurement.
{"formula": "Cd2OS", "space_group": "P3m1", "property": "electric field gradients and quadrupole couplings", "method": {"name": "r²SCAN", "program": "dft", "known_error": "In our tests on 74 crystals, 83 quadrupole couplings of various elements lay typically 10% from the measured ones, and within 25% four times in five, though small ones can be far off."}, "notes": ["The gradients are for atoms at rest. Vzz is the tensor's principal value of largest size. A coupling is the size of eQVzz/h, for the isotope's tabulated quadrupole moment Q (Stone, IAEA, INDC(NDS)-0833, 2021). A site's number counts its element's sites in the structure's order."], "caution": "The crystal's structure or ground state is in some doubt; see the notes after the results.", "values": {"sites": {"Cd1": {"Vzz_1e21_V_per_m2": -3.79, "asymmetry": 0.0}, "Cd2": {"Vzz_1e21_V_per_m2": 1.9, "asymmetry": 0.0}, "O": {"Vzz_1e21_V_per_m2": -1.83, "asymmetry": 0.0, "Vzz_axis": "along c (towards a neighbouring Cd)", "isotope": "17O", "quadrupole_coupling_size_MHz": 1.13, "highest_NQR_line_MHz": 0.34}, "S": {"Vzz_1e21_V_per_m2": 5.5, "asymmetry": 0.0, "isotope": "33S", "quadrupole_coupling_size_MHz": 9.24, "highest_NQR_line_MHz": 4.62}}}, "structure": {"cell": {"a": 3.86, "c": 6.351}, "sites": [["Cd", "1a", 0, 0, 0], ["Cd", "1b", "1/3", "2/3", 0.4311], ["O", "1a", 0, 0, 0.3437], ["S", "1b", "1/3", "2/3", 0.8303]], "relaxed_in": "r²SCAN", "starting_structure": "a calculated one from the Open Quantum Materials Database"}, "ground_state": {"method": "r²SCAN", "program": "dft", "energy_above_hull_meV_per_atom": 139, "magnetic_order": "none"}, "notes_on_the_results": {"notes": ["By Löwdin's projections, O's p orbital along the axis of Vzz holds 1.79 electrons, and the two across it 1.76 each on average. These counts move charge from anions to cations, so they compare only between sites with like neighbours, and to about 0.03 electron. In our tests an imbalance of under 0.2 electron followed the gradient poorly.", "At Cd1, Cd2 and S, a coarser mesh of k-points may change the gradient by up to a quarter, or by 0.04 × 10²¹ V/m² where it is small.", "The remaining notes are on the crystal's structure and ground state.", "Another structure of this formula, one from Alexandria in space group I-42d, lies 67 meV per atom below the crystal.", "The ground state's bands, in r²SCAN, touch or overlap only slightly, and that functional can close a real gap."]}, "run_times": {"this_property": ["r²SCAN single point with electric field gradients, 2 runs (4 atoms): 11 s (5,616 k-points) and 25 s (15,138 k-points) on 16 vCPUs (AMD EPYC).", "r²SCAN single point (4 atoms, 3,179 k-points): 30 s on 4 vCPUs (AMD EPYC).", "Together these used 12 vCPU-minutes."]}}